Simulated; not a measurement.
{"formula": "EuZnAsF", "space_group": "P4/nmm", "property": "refractive index and optical absorption", "method": {"name": "r²SCAN by independent particles, moved to HSE06's gap, without excitons, local fields, phonons or spin–orbit coupling", "program": "dft", "known_error": "We have no test on magnets, and in our tests on 54 other crystals with direct gaps over 1.2 eV, it missed the refractive index measured below the gap by 3% on average."}, "notes": ["The onsets share the error of HSE06's gap. In our tests on three rock-salt chalcogenides of divalent europium, HSE06's gap was 1 to 1.5 eV narrower than the measured one, and we have no test on its other compounds.", "The remaining notes are on the crystal's structure and ground state.", "r²SCAN can make the volume of a compound of divalent Eu 5% too small.", "r²SCAN puts europium's filled 4f states too high, so the real gap may be much wider than r²SCAN's.", "r²SCAN can choose the wrong magnetic order, or give one to a crystal that really has none."], "caution": "Some of these results are doubtful; see the notes after them.", "values": {"refractive_index_at_long_wavelengths": 2.95, "electronic_permittivity": 8.68, "refractive_index_at_589_nm": 3.01, "refractive_index_at_589_nm_by_polarisation": {"across c": 3.05, "along c": 2.92}, "birefringence_at_long_wavelengths": 0.293, "birefringence_at_589_nm": 0.141, "abbe_number": null, "onset_of_direct_absorption_at_1_per_μm_eV": 1.42, "onset_above_band_gap_eV": 0.08, "onset_of_direct_absorption_at_10_per_μm_eV": 1.69, "direct_absorption_at_589_nm_per_μm": 8.5, "efficiency_of_an_ideal_solar_cell_0.5_μm_thick_by_direct_absorption_percent": 31.0}, "structure": {"origin_choice": 2, "cell": {"a": 4.072, "c": 8.969}, "sites": [["Eu", "2c", 0.25, 0.25, 0.3402], ["Zn", "2a", 0.75, 0.25, 0], ["As", "2c", 0.25, 0.25, 0.8275], ["F", "2b", 0.75, 0.25, 0.5]], "relaxed_in": "r²SCAN", "starting_structure": "a calculated one from the Open Quantum Materials Database"}, "ground_state": {"method": "r²SCAN", "program": "dft", "energy_above_hull_meV_per_atom": 0, "magnetic_order": "antiferromagnetic"}, "notes_on_the_results": {"notes": ["Every transition is moved up by 1.06 eV, which makes the least direct gap 1.34 eV, as in HSE06. That is also its band gap.", "The transition across r²SCAN's least direct gap is forbidden or nearly so: its Kane energy 2|p|²/m is under 0.01 eV. The first transition at that point whose mean Kane energy is 1 eV or more lies 2.05 eV higher.", "The polarisations' onsets lie close together: their spread, from where one reaches 1 per μm to where all do, is 0.03 eV.", "Up to 8 eV, the mean ε₂, smoothed, has peaks of 4.6 at 1.8 eV, 6.0 at 2.6 eV, 15 at 4.9 eV and 16 at 6.0 eV.", "Light of 589 nm lies above the direct gap, so the index there is the real part of a complex one, which we haven't tested and which can change fast with the wavelength. The mean index rises by 0.4515 from 656 to 486 nm, for an Abbe number of 4.5, which doesn't count, since the crystal absorbs at or near those wavelengths.", "Sunlight (AM1.5G) offers 35.0 mA/cm² above the band gap of 1.34 eV, of which a film 500 nm thick on a mirror, with no reflection at its front, absorbs 32.3. With only the radiative loss of a perfect absorber with that gap, a film's efficiency would be 31.0%. That is as uncertain as the absorption near the edge.", "The shift exceeds the gap that it corrects, so the strength of the absorption near the edge is uncertain. Where that absorption is strong, the index is uncertain too, even at long wavelengths. In a magnet one shift for all transitions is crude, and those within an ion's own shell, which colour many such crystals, are missing. r²SCAN misplaces the f levels of Eu, so the transitions from or to them are unreliable.", "The order of its spins splits polarisations that the given structure makes alike, so the spread of the onsets is unsure, and the birefringence may owe something to that order.", "The remaining notes are on the crystal's structure and ground state.", "Going by its formulas, the lowest mixture of competing phases holds more trivalent Eu than the crystal does. r²SCAN binds that ion too weakly, and so puts the crystal too low against that mixture."]}, "run_times": {"this_property": ["HSE06 single point with band energies (16 atoms, 32 k-points, bands at 3 k-points, spin-polarised): 59 s on 16 vCPUs (AMD EPYC).", "r²SCAN single point with independent-particle optics, 2 runs (16 atoms, 288 k-points, spin-polarised): 78 s (1 k-point for the optics, 68 empty bands) and 21 min (107 empty bands) on 16 vCPUs (AMD EPYC).", "Together these used 6.3 vCPU-hours."]}}